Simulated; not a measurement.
{"material": "Cu(111) on MoB₂(10−14) (rhombohedral MoB₂ structure)", "family": "metal films on borides", "design": {"metal": "Cu(111)", "substrate": "MoB2(10-14)"}, "interface": "Cu(111) on MoB₂(10−14) (rhombohedral MoB₂ structure)", "metal_structure": "fcc", "model": "A clean film on a clean face, at 0 K. It is strained to a common cell with at least six of its atoms to a layer, and never to a smaller one or a multiple of that, even where the two lattices match, so it usually meets the face at many different sites. The work of adhesion is the work to part them, or twice the metal's surface energy if that is less. The contact angle follows from it by the Young–Dupré equation.", "method": "r²SCAN+rVV10 with PAW at 450 eV, in the DFT code. The learned potential PET-MAD searched for the face's reconstruction and the film's placing, and DFT relaxed the lowest that it found, with the ceramic's lower half held and the film's outer layers rigid. There is no dipole correction. Each material's crystal and surface energy, and an insulator's band edges, were calculated once beforehand, and aren't among this design's timed runs.", "check_against_measurements": {"summary": "The work of adhesion was compared with published wetting, mostly read at second hand (Samsonov 1973, Passerone 2006 and 2007, and others). Nearly all is of liquid drops, whose works were divided by 0.78, the median ratio of the liquids' measured tensions to the calculated surface energies. On 18 pairs, changes were 1.21 J/m² off, against 1.36 for predicting none. All 18 were calculated to wet fully, though 13 were measured at over 90°, perhaps on oxidised faces. Each value is then twice the metal's surface energy, whatever the substrate. With one disputed pair, Cu on TiB₂, the method is no better than predicting no change. The height is unchecked. Those pairs are all on TiB₂, ZrB₂ and HfB₂, so the other borides are unchecked, as are films of Sb, Bi and compounds.", "properties": {"work of adhesion": {"bar": "missed, with an error in a change of 1.21 J/m² where at most 0.45 was allowed, and 55% of signs right where 80% were needed", "least_change_taken_as_resolved": "1.3 J/m²"}}}, "known_limit": "The work to part is the strained film's, while the metal's surface energy is the unstrained one. The contact angle, the cap on the work of adhesion and any interface energy therefore mix the two, and may be biased where the strain changes the film's area by over 5%, as it does in this cell. The size of that bias wasn't calculated.", "work_of_adhesion_J_per_m2": 3.09, "work_to_part_J_per_m2": 3.09, "work_to_part_before_sides_relax_J_per_m2": 3.61, "work_to_part_by_PET_MAD_J_per_m2": 2.54, "given_back_as_sides_relax_J_per_m2": {"film": 0.31, "ceramic": 0.21}, "contact_angle_degrees": 48, "metal_surface_energy_J_per_m2": 1.85, "ceramic_surface_energy_mean_of_both_faces_J_per_m2": 2.72, "first_layer_above_highest_ceramic_atom_angstrom": 1.78, "first_layer_to_nearest_ceramic_atom": {"Cu–B": {"least_angstrom": 2.05, "mean_angstrom": 2.3, "film_atoms": 12, "film_atoms_near_the_least": 9, "near_means_within_angstrom": 0.35}, "Cu–Mo": {"least_angstrom": 2.43, "mean_angstrom": 2.76, "film_atoms": 12, "film_atoms_near_the_least": 6, "near_means_within_angstrom": 0.35}}, "in_the_top_angstrom_of_a_cell_of_the_bare_face": "4 B and 2 Mo", "area_angstrom2": 70.2, "film_principal_strains": [0.0351, 0.0286], "angle_as_laid_between_film_shortest_in_plane_bond_and_face_shortest_repeat_degrees": 29.8, "k_mesh": [3, 3, 1], "crystals": ["MoB₂ is indexed in R-3m, with a = 3.010 Å, c = 20.848 Å, as DFT relaxed it. It started from the Materials Project's entry mp-2331, which PET-MAD relaxed first."], "structure_relaxed_by_PET_MAD": {"cell_angstrom": [[-7.245, -2.806, 0.0], [3.261, -8.419, 0.0], [0.0, 0.0, 26.905]], "elements": ["B", "B", "B", "Mo", "Mo", "Mo", "B", "B", "B", "B", "B", "B", "Mo", "Mo", "Mo", "B", "B", "B", "B", "B", "B", "Mo", "Mo", "Mo", "B", "B", "B", "B", "B", "B", "Mo", "Mo", "Mo", "B", "B", "B", "B", "B", "B", "Mo", "Mo", "Mo", "B", "B", "B", "B", "B", "B", "Mo", "Mo", "Mo", "B", "B", "B", "B", "B", "B", "Mo", "Mo", "Mo", "B", "B", "B", "B", "B", "B", "Mo", "Mo", "Mo", "B", "B", "B", "Cu", "Cu", "Cu", "Cu", "Cu", "Cu", "Cu", "Cu", "Cu", "Cu", "Cu", "Cu", "Cu", "Cu", "Cu", "Cu", "Cu", "Cu", "Cu", "Cu", "Cu", "Cu", "Cu", "Cu", "Cu", "Cu", "Cu", "Cu", "Cu", "Cu", "Cu", "Cu", "Cu", "Cu", "Cu", "Cu", "Cu", "Cu", "Cu", "Cu", "Cu", "Cu", "Cu", "Cu", "Cu", "Cu", "Cu", "Cu"], "positions_angstrom": [[0.429, -6.287, 5.642], [-0.658, -3.481, 5.642], [1.516, -9.094, 5.642], [1.458, -4.276, 5.605], [0.371, -1.469, 5.605], [2.545, -7.082, 5.605], [-3.638, -7.864, 5.5], [-4.725, -5.057, 5.5], [-2.551, -10.67, 5.5], [-3.693, -6.271, 6.03], [-4.78, -3.465, 6.03], [-2.606, -9.078, 6.03], [-1.596, -7.073, 6.47], [-2.683, -4.266, 6.47], [-0.509, -9.879, 6.47], [-0.494, -5.031, 6.341], [-1.581, -2.225, 6.341], [0.593, -7.838, 6.341], [0.823, -4.522, 7.714], [-0.264, -1.716, 7.714], [1.91, -7.328, 7.714], [-4.208, -8.085, 7.805], [-5.295, -5.278, 7.805], [-3.121, -10.891, 7.805], [-3.097, -6.041, 7.842], [-4.184, -3.234, 7.842], [-2.01, -8.847, 7.842], [-2.194, -7.305, 8.647], [-3.281, -4.498, 8.647], [-4.368, -1.692, 8.647], [-1.04, -5.244, 8.709], [-2.128, -2.438, 8.709], [0.047, -8.051, 8.709], [1.189, -5.994, 8.776], [0.102, -3.188, 8.776], [-0.985, -0.382, 8.776], [-4.784, -8.309, 10.042], [-5.872, -5.496, 10.052], [-6.956, -2.701, 10.053], [-3.64, -6.247, 10.131], [-4.728, -3.444, 10.146], [-2.552, -9.06, 10.13], [-1.41, -7.003, 10.206], [-2.492, -4.197, 10.201], [-3.582, -1.384, 10.202], [-1.618, -5.474, 11.014], [-2.703, -2.66, 10.998], [-0.534, -8.272, 11.016], [0.613, -6.218, 11.049], [-0.475, -3.413, 11.054], [1.697, -9.023, 11.057], [-5.513, -6.969, 11.091], [-6.597, -4.168, 11.131], [-4.423, -9.789, 11.09], [-4.238, -6.457, 12.393], [-5.331, -3.677, 12.464], [-3.135, -9.309, 12.392], [-2.043, -7.25, 12.468], [-3.12, -4.424, 12.435], [-0.94, -10.057, 12.438], [-0.938, -5.214, 12.655], [-2.009, -2.394, 12.62], [0.148, -8.012, 12.663], [-0.012, -6.463, 13.443], [-1.109, -3.663, 13.361], [1.08, -9.269, 13.37], [1.118, -4.437, 13.235], [0.019, -1.626, 13.282], [2.186, -7.19, 13.237], [-3.986, -8.0, 13.176], [-4.991, -5.197, 13.417], [-2.859, -10.744, 13.411], [-2.331, -14.339, 15.374], [-2.811, -17.199, 15.363], [-3.787, -10.475, 15.397], [-4.404, -12.878, 15.699], [-4.675, -15.405, 15.345], [-5.208, -18.064, 15.226], [-6.339, -11.321, 15.338], [-6.62, -13.823, 14.771], [0.106, -13.585, 15.159], [-0.387, -16.195, 15.209], [-1.546, -9.365, 15.094], [-1.743, -11.911, 14.893], [-1.343, -13.301, 17.318], [-1.788, -15.927, 17.296], [-2.998, -9.109, 17.299], [-3.302, -11.706, 17.424], [-3.769, -14.352, 17.431], [-4.246, -16.878, 17.335], [-5.406, -10.107, 17.332], [-5.946, -12.664, 17.415], [-6.242, -15.191, 17.244], [0.598, -14.972, 17.256], [-7.883, -11.001, 17.279], [-0.992, -10.762, 17.139], [-0.46, -12.172, 19.349], [-0.853, -14.744, 19.349], [-2.091, -7.962, 19.349], [-2.483, -10.535, 19.349], [-2.876, -13.107, 19.349], [-3.268, -15.68, 19.349], [-4.506, -8.898, 19.349], [-4.898, -11.47, 19.349], [-5.291, -14.043, 19.349], [-5.683, -16.615, 19.349], [-6.921, -9.833, 19.349], [-7.313, -12.406, 19.349], [-2.332, -14.51, 21.405], [-2.724, -17.083, 21.405], [-3.962, -10.301, 21.405], [-4.355, -12.873, 21.405], [-4.747, -15.446, 21.405], [-5.139, -18.018, 21.405], [-6.378, -11.236, 21.405], [-6.77, -13.809, 21.405], [0.083, -13.575, 21.405], [-0.309, -16.148, 21.405], [-1.547, -9.365, 21.405], [-1.94, -11.938, 21.405]]}, "structure_relaxed_by_DFT": {"cell_angstrom": [[-7.245, -2.806, 0.0], [3.261, -8.419, 0.0], [0.0, 0.0, 26.905]], "elements": ["B", "B", "B", "Mo", "Mo", "Mo", "B", "B", "B", "B", "B", "B", "Mo", "Mo", "Mo", "B", "B", "B", "B", "B", "B", "Mo", "Mo", "Mo", "B", "B", "B", "B", "B", "B", "Mo", "Mo", "Mo", "B", "B", "B", "B", "B", "B", "Mo", "Mo", "Mo", "B", "B", "B", "B", "B", "B", "Mo", "Mo", "Mo", "B", "B", "B", "B", "B", "B", "Mo", "Mo", "Mo", "B", "B", "B", "B", "B", "B", "Mo", "Mo", "Mo", "B", "B", "B", "Cu", "Cu", "Cu", "Cu", "Cu", "Cu", "Cu", "Cu", "Cu", "Cu", "Cu", "Cu", "Cu", "Cu", "Cu", "Cu", "Cu", "Cu", "Cu", "Cu", "Cu", "Cu", "Cu", "Cu", "Cu", "Cu", "Cu", "Cu", "Cu", "Cu", "Cu", "Cu", "Cu", "Cu", "Cu", "Cu", "Cu", "Cu", "Cu", "Cu", "Cu", "Cu", "Cu", "Cu", "Cu", "Cu", "Cu", "Cu"], "positions_angstrom": [[0.429, -6.287, 5.642], [-0.658, -3.481, 5.642], [1.516, -9.094, 5.642], [1.458, -4.276, 5.605], [0.371, -1.469, 5.605], [2.545, -7.082, 5.605], [-3.638, -7.864, 5.5], [-4.725, -5.057, 5.5], [-2.551, -10.67, 5.5], [-3.693, -6.271, 6.03], [-4.78, -3.465, 6.03], [-2.606, -9.078, 6.03], [-1.596, -7.073, 6.47], [-2.683, -4.266, 6.47], [-0.509, -9.879, 6.47], [-0.494, -5.031, 6.341], [-1.581, -2.225, 6.341], [0.593, -7.838, 6.341], [0.823, -4.522, 7.714], [-0.264, -1.716, 7.714], [1.91, -7.328, 7.714], [-4.208, -8.085, 7.805], [-5.295, -5.278, 7.805], [-3.121, -10.891, 7.805], [-3.097, -6.041, 7.842], [-4.184, -3.234, 7.842], [-2.01, -8.847, 7.842], [-2.194, -7.305, 8.647], [-3.281, -4.498, 8.647], [-4.368, -1.692, 8.647], [-1.04, -5.244, 8.709], [-2.128, -2.438, 8.709], [0.047, -8.051, 8.709], [1.189, -5.994, 8.776], [0.102, -3.188, 8.776], [-0.985, -0.382, 8.776], [-4.811, -8.318, 10.032], [-5.896, -5.504, 10.04], [-6.979, -2.71, 10.04], [-3.647, -6.25, 10.126], [-4.738, -3.448, 10.136], [-2.559, -9.064, 10.123], [-1.432, -7.01, 10.198], [-2.514, -4.204, 10.193], [-3.604, -1.393, 10.193], [-1.621, -5.472, 10.993], [-2.706, -2.662, 10.976], [-0.536, -8.273, 10.992], [0.592, -6.225, 11.023], [-0.489, -3.418, 11.029], [1.684, -9.03, 11.033], [-5.518, -6.972, 11.077], [-6.598, -4.168, 11.116], [-4.428, -9.79, 11.074], [-4.251, -6.458, 12.384], [-5.337, -3.679, 12.44], [-3.149, -9.313, 12.377], [-2.033, -7.245, 12.433], [-3.117, -4.424, 12.418], [-0.94, -10.054, 12.417], [-0.939, -5.212, 12.642], [-2.012, -2.392, 12.605], [0.146, -8.008, 12.643], [-0.011, -6.46, 13.424], [-1.102, -3.652, 13.339], [1.082, -9.268, 13.35], [1.114, -4.428, 13.217], [0.025, -1.618, 13.28], [2.185, -7.199, 13.213], [-3.996, -8.003, 13.165], [-5.011, -5.198, 13.381], [-2.874, -10.753, 13.372], [-2.343, -14.343, 15.356], [-2.827, -17.21, 15.324], [-3.801, -10.489, 15.368], [-4.427, -12.892, 15.669], [-4.684, -15.397, 15.305], [-5.242, -18.076, 15.171], [-6.344, -11.337, 15.299], [-6.671, -13.832, 14.774], [0.073, -13.595, 15.1], [-0.42, -16.22, 15.182], [-1.564, -9.385, 15.04], [-1.791, -11.925, 14.902], [-1.348, -13.3, 17.27], [-1.808, -15.922, 17.249], [-3.006, -9.118, 17.253], [-3.3, -11.723, 17.364], [-3.792, -14.35, 17.387], [-4.264, -16.877, 17.274], [-5.411, -10.116, 17.28], [-5.959, -12.668, 17.366], [-6.256, -15.192, 17.184], [0.582, -14.972, 17.204], [-7.891, -10.999, 17.22], [-1.003, -10.756, 17.1], [-0.468, -12.176, 19.282], [-0.86, -14.748, 19.282], [-2.098, -7.966, 19.282], [-2.49, -10.539, 19.282], [-2.883, -13.111, 19.282], [-3.275, -15.684, 19.282], [-4.513, -8.902, 19.282], [-4.906, -11.474, 19.282], [-5.298, -14.047, 19.282], [-5.69, -16.619, 19.282], [-6.928, -9.837, 19.282], [-7.321, -12.41, 19.282], [-2.339, -14.514, 21.337], [-2.732, -17.087, 21.337], [-3.97, -10.305, 21.337], [-4.362, -12.877, 21.337], [-4.754, -15.45, 21.337], [-5.147, -18.022, 21.337], [-6.385, -11.24, 21.337], [-6.777, -13.813, 21.337], [0.076, -13.579, 21.337], [-0.316, -16.151, 21.337], [-1.555, -9.369, 21.337], [-1.947, -11.942, 21.337]]}, "run_times": ["search of a film's placings with PET-MAD (120 atoms): 108 s on 16 vCPUs (Intel Xeon).", "r²SCAN+rVV10 relaxation of a slab, 5 runs (48 to 120 atoms): 48 to 414 s each on 16 vCPUs (AMD EPYC, Intel Xeon)."]}